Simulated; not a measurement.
{"formula": "CeRu4As12", "space_group": "Im-3", "property": "magnetic ground state among collinear orders", "method": {"name": "r²SCAN", "program": "dft", "known_error": "On compounds of Ce, Yb and the actinides in our tests, it told rightly whether a magnet has a net moment or is an antiferromagnet in 29 of 41, and gave moments to 30 of 43 that have no magnetic order."}, "notes": ["The moments are spins alone, and a site's is that within a sphere whose radius is about 0.4 of its atom's shortest bond.", "r²SCAN leaves the 4f electron of trivalent Ce at the Fermi level, which can make an insulator a metal. A partly filled 4f shell has several states in r²SCAN, and a calculation can end in one that is up to 0.1 eV per atom above the lowest.", "r²SCAN can give a metal moments that are too large, or that the real one lacks, and can choose the wrong order.", "The moment on Ce is the spin alone, without the orbital moment, which opposes the spin and is usually larger."], "caution": "Some of these results are doubtful; see the notes after them.", "structure": {"cell": {"a": 8.529}, "sites": [["Ce", "2a", 0, 0, 0], ["Ru", "8c", 0.25, 0.25, 0.25], ["As", "24g", 0, 0.1493, 0.3489]], "relaxed_in": "r²SCAN", "starting_structure": "a calculated one from the Materials Project"}, "values": {"magnetic_order": "antiferromagnetic", "kind_of_order_is_decided_in_this_method": true, "net_moment_μB_per_formula_unit": 0.0, "site_moments_μB": {"Ce": [0.82, -0.82]}, "list_of_orders": [{"order": "the ground state's order (spins opposed in all of the Ce–Ce pairs at 7.39 Å)", "energy_meV_per_magnetic_atom": -25}, {"order": "spins opposed in half of the Ce–Ce pairs at 7.39 Å", "energy_meV_per_magnetic_atom": -6.2}, {"order": "parallel spins", "energy_meV_per_magnetic_atom": 0}, {"order": "no moments", "energy_meV_per_magnetic_atom": 56}]}, "ground_state": {"method": "r²SCAN", "program": "dft", "energy_above_hull_meV_per_atom": 0}, "notes_on_the_results": {"notes": ["By their coarse meshes of k-points, the list's energies can be several meV off.", "Spins are opposed in all of the Ce–Ce pairs at 7.39 Å and in none at 8.53 Å. The spins form alternating (100) layers, 4.3 Å apart. With its spins parallel, the net moment is 0.23 μB per formula unit, which counts the spin outside the spheres too.", "This is the lowest state found from four collinear starts. The list's distances and energies, per Ce, are from rougher runs with fewer k-points, on the structure relaxed from parallel spins. With the full k-points, and relaxed only where that promised a gain, this state lies 27 meV per Ce below parallel spins. Relaxing this order promised next to no gain, so its structure is the one to which the parallel start relaxed.", "The ground state's bands, in r²SCAN, touch or overlap only slightly, and that functional can close a real gap."]}}